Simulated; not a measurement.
{"formula": "Ba4MnSn3O12", "space_group": "Im-3m", "property": "band gap", "method": {"name": "HSE06, without phonons or spin–orbit coupling, but for the values that name the coupling", "program": "dft", "known_error": "In our tests on 44 magnetic insulators of 3d metals, HSE06 missed the measured gap, mostly an edge of absorption, by 0.7 eV on average, and was usually too wide."}, "notes": ["Whether the gap is direct is left open, since the calculated cell is nearly 4 copies of a smaller one, whose bands it folds together.", "Excitations within a partly filled d shell can absorb light far below this gap.", "That is with the moments along c, and is only an estimate, since a magnet's band edges may be other states in the two methods.", "The remaining notes are on the crystal's structure and ground state.", "r²SCAN+U can choose the wrong magnetic order, or give one to a crystal that really has none."], "caution": "The crystal's structure or ground state is in some doubt; see the notes after the results.", "values": {"band_gap_eV": 2.66, "gap_type": null, "least_direct_gap_eV": null, "band_gap_with_spin_orbit_eV": 2.65, "sizes_of_the_largest_moments_within_atomic_spheres_μB": {"Mn": 2.75}}, "structure": {"cell": {"a": 8.154}, "sites": [["Ba", "8c", 0.25, 0.25, 0.25], ["Mn", "2a", 0, 0, 0], ["Sn", "6b", 0, 0.5, 0.5], ["O", "12d", 0.25, 0, 0.5], ["O", "12e", 0.2413, 0, 0]], "relaxed_in": "r²SCAN+U (U = 1.7 eV on Mn)", "starting_structure": "a calculated one from the Alexandria database"}, "ground_state": {"method": "r²SCAN+U", "program": "dft", "energy_above_hull_meV_per_atom": 41, "band_gap_eV": 1.61, "band_gap_with_spin_orbit_eV": 1.6, "magnetic_order": "ferromagnetic", "kind_of_order_is_decided_in_this_method": false}, "notes_on_the_results": {"notes": ["The gap with spin–orbit coupling is HSE06's, less the 0.01 eV that the coupling takes from the gap in r²SCAN+U on this structure.", "The remaining notes are on the crystal's structure and ground state.", "The magnetic order is undecided, since the lowest states are too close to rank with confidence. The spins lie 7.1 Å or more apart and hardly couple, so they would be paramagnetic at all but the lowest temperatures.", "The gap depends on the order: in r²SCAN+U and on the same k-points, another state, with opposed spins and no net moment, has a gap that is 0.14 eV wider."]}, "run_times": {"this_property": ["HSE06 single point with band energies (20 atoms, 3×3×3 k-mesh, bands at 3 k-points, spin-polarised): 52 s on 16 vCPUs (AMD EPYC)."]}}